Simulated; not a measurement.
{"property": "core-level binding energies and their shifts (XPS)", "surface": "amorphous SiO₂ with 4.1 Si–CH₃ per nm²", "species": "HfCl4 (hafnium tetrachloride), after a reaction on the surface. It is split into Cl3Hf (bonded to the surface's O) and Cl (bonded to the surface's Si). Within the adsorbate 1 Hf–Cl bond opened. Within the slab 1 Si–O bond opened.", "structure_from": "r²SCAN+rVV10 in our DFT code relaxed it, after a search with a learned potential. That search was for the whole adsorbate and met this product on the way, so other products may lie lower, and the barrier to it wasn't calculated. In that functional it lies at -1.33 eV from the clean slab and the free adsorbate.", "series": ["Core levels of the products of the adsorption of compounds of Hf on amorphous SiO₂ with 4.1 Si–CH₃ per nm², changing the ligands", "Core levels of the products of the adsorption of the compounds MCl4 on amorphous SiO₂ with 4.1 Si–CH₃ per nm², changing the central atom M", "Core levels of the products of the adsorption of HfCl4 on the metals, nitrides and oxides that meet in selective deposition, changing the surface", "Core levels of the products of the adsorption of HfCl4 on amorphous SiO₂, changing how the surface is ended"], "slab": "The slab was cut from a glass that the learned potential PET-MAD-S 1.6 quenched from the melt, and that r²SCAN+rVV10 relaxed to zero stress. Its lower part is held, and the cut bonds there are capped with H or OH. That potential chose which silanols to condense, and annealed the top, and r²SCAN+rVV10 then chose among several forms. CH₃ took the place of every silanol's OH, and one Si bears two. Here its cell has 54 O, 29 Si, 24 H, 6 C, Hf and 4 Cl in all, on 1.45 nm², which makes 0.69 of the added species per nm². This is one patch of 1.5 nm² of one glass, whose sites differ from each other and from other patches'. It has strained small rings, and hollows about 5 Å deep. Its CH₃ are crowded, so taking one off can also release strain.", "definition": "A binding energy is the energy that takes one electron out of that atom's core shell, with the other electrons relaxed and the nuclei held, as in the main line of an X-ray photoelectron spectrum (XPS). It counts from the clean face's vacuum level, with the substrate's own lines held where they are on the clean face, as spectra are aligned in practice. A measured spectrum counts from the sample's Fermi level, and so lies several eV lower, so it's the distances between the lines here, the substrate's included, that compare with one. A shift is this line less the other, so that a positive one is a higher binding energy. Its initial-state part is the change in the depth of the shell's Kohn–Sham level without a hole, and its final-state part is the rest, which is negative where the hole is better screened. Satellites, multiplets and vibrations are left out.", "method": "Plane-wave PAW DFT in VASP 6.6.1, in r²SCAN, HSE06 and PBEsol, all on that one structure, with a cutoff of 450 eV, real-space projectors, Gaussian smearing of 0.05 eV, the Γ point, and the Coulomb kernel cut off across the vacuum. The PAW files are O, Si_GW, H, C, Hf_sv_GW and Cl_GW. Each energy is the difference of two self-consistent total energies, with and without the hole (ΔSCF). The hole is spherical and has no spin, and the rest of the core is frozen. The runs have no spin. The electron leaves the slab. Our own classical correction turns the thin slab, with a hole in every cell, into a thick solid with one hole. It treats the hole as a charge in a layered dielectric (after Komsa and Pasquarello, Phys. Rev. Lett. 110, 095505, 2013), whose permittivity is the slab's own answer to a field in r²SCAN. With a hole the bands' fillings are held, with few or no empty bands, so VASP's warnings of too few bands and of their order are expected. The energy is minimised until a step gains under 3 meV, or for at most 16 steps (twice, if those still gain over 30), in PBEsol from the ground state's orbitals, and then in each other functional from the last one's. That aims at the state which grows out of the ground state, though where the hole pulls an empty level down, electrons can drift into it. Charges are Bader's, from critic2, and count the hole's own. They're only a rough guide to a shift, since a hole makes its atom's basin swell, and the border between two atoms of one element moves easily. So a species' gain of Bader electrons overstates what the hole draws from the slab, most of all where its atom is bonded to the surface. A bond here is a distance within about 0.4 Å of the sum of two covalent radii.", "scale": "The calculation gives only differences, so each functional is made to match one measured line of each element, which no shift depends on: Hf 4f7/2 at 14.2 eV from the Fermi level in hafnium (as given by the X-Ray Data Booklet), with HSE06 made to match r²SCAN on HfCl4 gas instead; Cl 2p3/2 at 207.39 eV in HCl gas (as given by Beach, 1985); Si 2p3/2 at 107.1 eV in SiH4 gas (our estimate from the 107.3 eV that Ozaki et al., 2016 give for Si 2p, which we take for the doublet's centre); O 1s at 539.9 eV in H2O gas (as given by Ozaki et al., 2016). ", "known_errors": "Our lab check was on OH, water and small molecules on oxides, half of them on TiO₂. r²SCAN missed 14 measured shifts between two lines of one element in one sample by 0.30 eV on average, or 11% of their mean size (HSE06 by 0.31 eV and PBEsol by 0.29 eV), and by 1.1 at most, and had the right sign in 14 of the 14 of 0.2 eV or more. It missed 4 distances between lines of unlike elements by 0.34 eV on average, or 0.16% (HSE06 by 0.26 eV and PBEsol by 0.53 eV), and by 0.5 at most. That met our own marks. It had no case like this one, with such a species on this sort of substrate, so these values' errors may be larger. A transition metal's own line in a compound is less sure: r²SCAN missed 6 measured shifts of Ti, Cr, Fe and Co between gases by 0.45 eV on average, or 18% (HSE06 by 0.30 eV). The scale of Hf is set in a metallic crystal, and carries over to other materials less well. On such scales r²SCAN's binding energies of gases were off from measurements by -0.1 to +0.1 eV for Sn, -1.2 to -0.3 eV for Ti, -1.1 to -0.3 eV for Cr, +0.3 to +0.4 eV for Fe and +0.2 to +0.9 eV for Co (at most 0.3%), and no other element was tested. A distance between such a line and another element's has that error too, and shifts between like compounds should be surer. On the molecules by which we chose the PAW files, r²SCAN's shifts differed on average from those of all-electron PySCF, whose whole core relaxes, by 0.04 eV for Hf (2%; 3 molecules; 0.25 eV in the final-state part alone), 0.09 eV for Cl (3%; 7 molecules; 0.03 eV in the final-state part alone), 0.18 eV for Si (7%; 6 molecules; 0.11 eV in the final-state part alone) and 0.03 eV for O (2%; 8 molecules; 0.05 eV in the final-state part alone). In tests on a few insulators and semiconductors, a line moved by 0.03 eV on average and 0.16 at most with the holes twice as far apart, at the same coverage (21 holes, in PBEsol); by 0.03 eV on average and 0.10 at most with a thicker slab (9 holes, in PBEsol); by 0.01 eV on average and 0.08 at most with a finer k-mesh (15 holes, in PBEsol); by 0.03 eV on average and 0.13 at most with a cutoff of 600 eV and exact projectors (9 holes, in r²SCAN). Between our thin slabs of one compound, the distance of the substrate's own lines from each other varies by up to about 0.4 eV (0.7 in SrTiO₃). No shift of a surface species from a free molecule was checked against measurements, and such a one also has the error of the face's vacuum level. The lines are for this coverage, and include the field of the species in the other cells. In three PBEsol tests outside metals, a quarter of the coverage moved a line by 0.14 to 0.37 eV, or 14 to 27% of the species' change to the vacuum level. A line also depends on its structure: bonds 0.02 Å shorter moved one molecule's Hf 4f by 0.22 eV.", "substrate": {"about": "Its own lines are of a hole on one atom near the clean slab's middle, which is only 5 Å under its outermost atoms, moved by their initial-state shifts to the mean of that element's atoms there.", "binding_energy_eV": {"Si 2p3/2": {"r²SCAN": 108.09, "HSE06": 108.1, "PBEsol": 107.83}, "O 1s": {"r²SCAN": 537.34, "HSE06": 537.28, "PBEsol": 537.31}}, "standard_deviation_of_those_atoms'_levels_in_r²SCAN_eV": {"Si": 0.22, "O": 0.18}, "electronic_permittivity_in_the_slab's_middle_in_r²SCAN": 2.3, "change_of_the_vacuum_level_from_the_clean_face's_in_r²SCAN_eV": 0.6}, "lines": [{"line": "Hf 4f7/2", "atom": "Hf1", "which_is": "Hf in Cl3Hf, bonded to 3 Cl, and to O of the surface", "atoms_like_it_with_itself": 1, "bond_lengths_ang": {"Cl": [2.31, 2.32, 2.33], "surface O": [1.89]}, "height_over_the_clean_face's_outermost_heavy_atom_ang": 1.4, "binding_energy_eV": {"r²SCAN": 22.76, "HSE06": 22.77, "PBEsol": 22.36}, "shifts": [{"from": "free HfCl4's Hf bonded to 4 Cl", "eV": {"r²SCAN": -1.51, "HSE06": -1.5, "PBEsol": -1.53}, "initial-state_part_in_r²SCAN_eV": -0.95, "final-state_part_in_r²SCAN_eV": -0.56}], "in_r²SCAN": {"bader_charge_without_and_with_the_hole_e": [2.4, 2.44], "species'_gain_of_bader_electrons_with_the_hole": 0.28, "correction_for_the_hole's_images_already_included_eV": 2.53}}, {"line": "Cl 2p3/2", "atom": "Cl2", "which_is": "Cl, bonded to Si of the surface", "atoms_like_it_with_itself": 1, "bond_lengths_ang": {"surface Si": [2.05]}, "height_over_the_clean_face's_outermost_heavy_atom_ang": -0.4, "binding_energy_eV": {"r²SCAN": 204.7, "HSE06": 204.69, "PBEsol": 204.65}, "shifts": [{"from": "free HfCl4's Cl bonded to Hf", "eV": {"r²SCAN": -1.42, "HSE06": -1.46, "PBEsol": -1.49}, "initial-state_part_in_r²SCAN_eV": -0.93, "final-state_part_in_r²SCAN_eV": -0.49}], "in_r²SCAN": {"bader_charge_without_and_with_the_hole_e": [-0.76, 0.03], "species'_gain_of_bader_electrons_with_the_hole": 0.18, "correction_for_the_hole's_images_already_included_eV": 2.3}}, {"line": "Cl 2p3/2", "atom": "Cl3", "which_is": "Cl in Cl3Hf, bonded to Hf", "atoms_like_it_with_itself": 3, "bond_lengths_ang": {"Hf": [2.33]}, "height_over_the_clean_face's_outermost_heavy_atom_ang": 2.1, "binding_energy_eV": {"r²SCAN": 204.71, "HSE06": 204.74, "PBEsol": 204.7}, "shifts": [{"from": "free HfCl4's Cl bonded to Hf", "eV": {"r²SCAN": -1.41, "HSE06": -1.41, "PBEsol": -1.44}, "initial-state_part_in_r²SCAN_eV": -0.76, "final-state_part_in_r²SCAN_eV": -0.65}], "in_r²SCAN": {"bader_charge_without_and_with_the_hole_e": [-0.61, 0.11], "species'_gain_of_bader_electrons_with_the_hole": 0.15, "correction_for_the_hole's_images_already_included_eV": 2.56}}, {"line": "Si 2p3/2", "atom": "Si4", "which_is": "surface Si bonded to 2 O and C, and to Cl of the species", "atoms_like_it_with_itself": 1, "bond_lengths_ang": {"O": [1.62, 1.65], "C": [1.84], "species Cl": [2.05]}, "height_over_the_clean_face's_outermost_heavy_atom_ang": -1.9, "binding_energy_eV": {"r²SCAN": 107.6, "HSE06": 107.64, "PBEsol": 107.39}, "shifts": [{"from": "the substrate's own line", "eV": {"r²SCAN": -0.49, "HSE06": -0.46, "PBEsol": -0.45}, "initial-state_part_in_r²SCAN_eV": -0.22, "final-state_part_in_r²SCAN_eV": -0.27}], "in_r²SCAN": {"bader_charge_without_and_with_the_hole_e": [3.05, 2.73], "correction_for_the_hole's_images_already_included_eV": 2.24}}, {"line": "O 1s", "atom": "O5", "which_is": "surface O bonded to Si, and to Hf of the species", "atoms_like_it_with_itself": 1, "bond_lengths_ang": {"Si": [1.64], "species Hf": [1.89]}, "height_over_the_clean_face's_outermost_heavy_atom_ang": -0.5, "binding_energy_eV": {"r²SCAN": 536.72, "HSE06": 536.68, "PBEsol": 536.75}, "shifts": [{"from": "the substrate's own line", "eV": {"r²SCAN": -0.62, "HSE06": -0.59, "PBEsol": -0.56}, "initial-state_part_in_r²SCAN_eV": 0.02, "final-state_part_in_r²SCAN_eV": -0.64}], "in_r²SCAN": {"bader_charge_without_and_with_the_hole_e": [-1.4, -0.81], "correction_for_the_hole's_images_already_included_eV": 2.39}}], "agreement_of_the_functionals": {"shifts_whose_sign_they_agree_on": 5, "shifts_whose_sign_they_disagree_on": 0, "their_mean_span": "0.05 eV, or 4% of the shifts' mean size"}, "clean_face's_top_atoms'_binding_energies_in_r²SCAN_eV": ["Si bonded to 3 O and C, 1.6 Å deep: 107.43", "O bonded to 2 Si, 1.6 Å deep: 537.11", "Si bonded to 2 O and 2 C, 1.8 Å deep: 106.66", "Si bonded to 4 O, 2.1 Å deep: 108.08"], "structure": {"about": "In Å, with z along the outward normal. The atoms with lines are numbered, and the rest of the species and the slab's nearest atoms follow.", "cell_ang": [[12.048, 0.0, 0.0], [-0.184, 12.041, 0.0], [0.0, 0.0, 23.0]], "atoms": ["Hf1 0.00 0.00 0.00", "Cl2 2.75 -2.51 -1.77", "Cl3 2.04 0.85 0.72", "Si4 4.14 -2.58 -3.28", "O5 -0.16 0.08 -1.89", "Cl -0.27 -2.21 0.62", "Cl -1.75 1.25 0.86", "O 3.67 -1.50 -4.40", "Si -0.78 -0.63 -3.23", "O 4.13 -4.11 -3.90", "C 5.74 -2.11 -2.51", "H 5.57 -1.29 -1.80", "H 6.16 -2.95 -1.95", "H 6.49 -1.78 -3.23", "H 1.89 0.29 -3.29", "O -0.34 -2.18 -3.11", "H -0.57 2.65 -2.39", "O -0.08 0.01 -4.57", "H 2.80 0.98 -1.96", "H 1.72 -4.70 -3.19", "C -2.58 -0.35 -3.26", "O 5.77 -3.23 -5.59", "Si 5.02 -4.59 -5.18", "H -2.81 0.72 -3.21", "H -3.06 -0.83 -2.40", "C 2.52 1.12 -3.01", "H 0.71 -4.86 -1.74", "H 0.57 3.02 -1.09", "Si 3.57 -0.80 -5.84", "C 0.32 3.21 -2.14", "C 0.71 -4.88 -2.84"]}, "run_times": ["the ground state of a slab in VASP, in PBEsol and then r²SCAN and then HSE06, with its answer to a field (118 atoms): 1,182 s on 16 vCPUs (AMD EPYC).", "a core hole of a slab in VASP, in PBEsol and then r²SCAN and then HSE06, 5 runs (118 atoms): 594 to 965 s each on 16 vCPUs (AMD EPYC, Intel Xeon)."]}